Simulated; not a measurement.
{"formula": "ZnAl2Te4", "space_group": "I-4", "property": "surface energy and band edges", "of": {"face": "(1 0 3)", "terminations": ["half a plane of Al, with Te at 0.30 Å and Zn at 0.82 Å beneath it as cut", "half a plane of Al, with Te at 0.29 Å and Al at 0.82 Å beneath it as cut"]}, "method": {"name": "r²SCAN+rVV10 on a slab, with HSE06 for the band edges that are marked so", "program": "dft", "known_error": "We haven't tested such a face's values against measurement."}, "notes": ["The surface stress is rough: in our test on one face of a metal, it went from 0.8 to 1.9 N/m with the mesh and the thickness.", "The cut leaves half of one plane on each side, and a face that ends in a whole plane can have very different values.", "The cut breaks 4.6 Al–Te (2.63 Å) and 1.5 Zn–Te (2.65 Å) bonds per nm², for the two new faces together.", "The slab's two sides differ, so its energy and stress are their means, and any pair of numbers is in the order of the terminations.", "The slab is bare and stoichiometric. A learned potential (PET-OMat) chose its cut and starting positions, from which r²SCAN+rVV10 relaxed it, with its middle held. A reconstruction may have been missed.", "The remaining notes are on the crystal's structure and ground state.", "The gap in r²SCAN+rVV10 is typically 20 to 30% too narrow, by our tests.", "With spin–orbit coupling a gap in r²SCAN+rVV10 is usually too narrow, so it needn't be nearer the real one than the gap without."], "caution": "Some of these results are doubtful; see the notes after them.", "structure": {"cell": {"a": 6, "c": 11.829}, "sites": [["Zn", "2a", 0, 0, 0], ["Al", "2b", 0, 0, 0.5], ["Al", "2c", 0, 0.5, 0.25], ["Te", "8g", 0.2349, 0.2617, 0.6328]], "relaxed_in": "r²SCAN+rVV10", "starting_structure": "a calculated one from the Materials Project", "slab": {"atoms": 84, "thickness_A": 19.8, "surface_cell": {"a": 11.18, "b": 12.0, "gamma": 74.4}}}, "values": {"mean_surface_energy_J_per_m2": 0.63, "ionisation_energy_eV": null, "electron_affinity_eV": null, "mean_tensile_surface_stress_averaged_over_directions_N_per_m": 0.1, "outer_atoms_move_out_from_slab_middle_A": [{"Al": -2.31}, {"Al": -2.21}]}, "ground_state": {"method": "r²SCAN+rVV10", "program": "dft", "energy_above_hull_meV_per_atom": 0, "magnetic_order": "none"}, "notes_on_the_results": {"notes": ["Once relaxed, the slab seems to have an electric field inside, which tilts its levels from one face to the other. So its levels are unreliable, and aren't given as values.", "Relaxing forms new Al–Te bonds of 2.63 Å in place of severed ones.", "It moves Al atoms by up to 2.8 Å, so the values are of a face that has rearranged, and may no longer end as it was cut.", "The slab has next to no gap, because its faces have states of their own or charge passes between them. Moments or a larger reconstruction could open a gap and lower the energy.", "The values leave out spin–orbit coupling, which takes the crystal's gap from 2.05 to 1.78 eV, and can move both band edges.", "Another cut of this face, which the learned potential puts about as low or lower, wasn't calculated to the end or failed a check."]}, "run_times": {"this_property": ["The learned potential PET-OMat, first guess at the structure, which DFT may not use (7 atoms): 9 s on 4 vCPUs (AMD EPYC).", "The learned potential PET-OMat, screening and relaxations of candidate slabs, 4 runs (at most 128 atoms): from 41 s (1 face) to 6.2 min (14 faces) on 16 vCPUs, summing to 9.7 min.", "r²SCAN+rVV10 single point, 28 runs: from 11 s (14 atoms, 36 k-points) to 5.5 min (84 atoms, 25 k-points, cell with vacuum) on 16 vCPUs (AMD EPYC), summing to 34 min.", "r²SCAN+rVV10 single point, 7 runs: from 9 s (7 atoms, 72 k-points) to 50 s (7 atoms, 1,024 k-points) on 4 vCPUs, summing to 2.2 min.", "r²SCAN+rVV10 relaxation in a fixed cell, 8 runs (cell with vacuum): from 31 s (28 atoms, 6 k-points, 5 steps) to 2.5 min (84 atoms, 4 k-points, 6 steps) on 16 vCPUs (AMD EPYC), summing to 12 min.", "r²SCAN+rVV10 single point with band energies, 4 runs (cell with vacuum): from 1.7 min (42 atoms, 8 k-points, bands at 18 k-points) to 4.3 min (84 atoms, 9 k-points, bands at 14 k-points) on 16 vCPUs (AMD EPYC), summing to 14 min.", "r²SCAN+rVV10 single point with band energies, 2 runs (7 atoms, bands at 1 k-point): 5 s (32 k-points) and 10 s (4×4×4 k-mesh) on 4 vCPUs (AMD EPYC).", "HSE06 single point with band energies (7 atoms, 4×4×4 k-mesh, bands at 2 k-points): 20 s on 16 vCPUs (AMD EPYC).", "HSE06 single point, 2 runs (cell with vacuum): 12 min (28 atoms, 6 k-points) and 25 min (56 atoms, 2 k-points) on 16 vCPUs.", "HSE06 single point, 2 runs (56 atoms, 4 k-points, cell with vacuum): 44 to 51 min each on 32 vCPUs (AMD EPYC).", "Together these used 80 vCPU-hours.", "These runs were for 8 cuts of its faces together."]}}